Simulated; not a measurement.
{"formula": "K2UZrS4", "space_group": "P2/m", "property": "relaxed structure and formation energy", "method": {"name": "r²SCAN", "program": "dft", "known_error": "On compounds of Pa to Cm in our tests, with or without rVV10, it missed over 50 measured formation enthalpies by 0.07 to 0.08 eV per atom and 147 volumes by 2.2% on average. Its competing phases and elements may have used any of our builds. Put on one zero, their energies agreed within 0.13 meV per atom in nine of ten, but about one magnetic run in fifty ended in another state."}, "notes": ["A learned potential took the relaxation's first steps, and DFT finished it. No distortion of lower symmetry was looked for, except any that an order of spins or orbitals brings, so the crystal may be unstable against one.", "The values with spin–orbit coupling rest on a further run, with no atom moved and the spins started along c. All the others leave it out. With Pa to Cm we haven't tested the coupling's effect on the formation energy against measurement, and it can differ much between functionals and between programs.", "The hull is built from a list of measured and predicted phases of these elements, in the same method. Most of those were relaxed by a learned potential and then loosely by DFT, which in a few left the potential's cell as it was.", "In our tests the cohesive energies of 22 transition metals missed by 0.4 eV per atom on average, and a compound carries its elements' errors in proportion.", "In our tests the cohesive energies of Th to Cm missed by up to 1 eV per atom.", "The states at the Fermi level are averaged over about 0.1 eV.", "A label such as K1 counts that element's sites, in the structure's order.", "The formation energy is relative to bcc K, α-U, ω-Zr (lower in r²SCAN than its usual form) and orthorhombic S₈.", "Our list of phases has no other structure of this formula, so none was compared.", "A partly filled 5f shell has several states in r²SCAN, and a calculation can end in one that is up to 0.1 eV per atom above the lowest, with another gap and another ranking of the magnetic orders. In our tests, r²SCAN's volumes for metals with moments on uranium ran from 4% too small to 7% too large.", "The moments on uranium are the spins alone, without the orbital moment, which opposes the spin and is usually as large or larger. The real moments on uranium, and their order, may be quite different, and in many such metals they vanish.", "Uranium has no stable isotope, so this crystal is radioactive.", "DFT can miss strong correlation in the 5f bands of uranium, so the real states at the Fermi level may be quite different.", "r²SCAN can give a metal moments that are too large, or that the real one lacks, and can choose the wrong order."], "values": {"formation_energy_eV_per_atom": -1.761, "energy_above_hull_meV_per_atom": 29, "cohesive_energy_eV_per_atom": 4.84, "band_gap_eV": 0.0, "states_at_fermi_level_per_eV_per_atom": 0.46, "unenhanced_sommerfeld_coefficient_mJ_per_K2_per_mol_of_atoms": 1.1, "density_g_per_cm3": 4.53, "volume_Å3_per_atom": 24.55, "magnetic_order": "antiferromagnetic", "kind_of_order_is_decided_in_this_method": true, "net_moment_μB_per_formula_unit": 0.0, "formation_energy_with_spin_orbit_eV_per_atom": -1.754, "band_gap_with_spin_orbit_eV": 0.0, "states_at_fermi_level_with_spin_orbit_per_eV_per_atom": 0.5, "dimensions_of_bonding": 3, "is_polar": false, "nearest_neighbours_Å": {"Zr–S": 2.65, "U–S": 2.78, "K–S": 3.09}, "neighbours": {"K1": "6 S at 3.20 Å [KS₆ octahedron, angles 75 to 105°]", "K2": "6 S (4 at 3.09 and 2 at 3.10 Å) [KS₆ octahedron, angles 74 to 106°]", "U": "6 S at 2.78 Å [US₆ octahedron, angles 86 to 94°]", "Zr": "6 S (2 at 2.65 and 4 at 2.67 Å) [ZrS₆ octahedron, angles 86 to 94°]", "S1": "1 Zr at 2.65 Å, 2 U at 2.78 Å and 3 K (2 at 3.09 and 1 at 3.20 Å)", "S2": "2 Zr at 2.67 Å, 1 U at 2.78 Å and 3 K (1 at 3.10 and 2 at 3.20 Å)"}, "shortest_distances_of_other_pairs_Å": {"K–K": 3.9, "U–U": 3.9, "Zr–Zr": 3.9, "U–Zr": 3.91}, "lowest_mixture_of_other_formulas": [{"formula": "K2US3", "space_group": "C2/m", "share_of_atoms": 0.75, "formation_energy_eV_per_atom": -1.766, "structure_is_by_analogy": true}, {"formula": "ZrS", "space_group": "P-6m2", "share_of_atoms": 0.25, "formation_energy_eV_per_atom": -1.859, "structure_is_by_analogy": true}], "energy_above_that_mixture_meV_per_atom": 29}, "structure": {"cell": {"a": 6.775, "b": 3.901, "c": 7.761, "beta": 106.75}, "sites": [["K", "1a", 0, 0, 0], ["K", "1e", 0.5, 0.5, 0], ["U", "1f", 0, 0.5, 0.5], ["Zr", "1g", 0.5, 0, 0.5], ["S", "2m", 0.2518, 0, 0.709], ["S", "2n", 0.2804, 0.5, 0.2989]], "relaxed_in": "r²SCAN", "before_relaxation": {"source": "a calculated one from the Alexandria database", "space_group": "P2/m", "cell": {"a": 6.71, "b": 3.891, "c": 7.806, "beta": 106.62}, "sites": [["K", "1a", 0, 0, 0], ["K", "1e", 0.5, 0.5, 0], ["U", "1f", 0, 0.5, 0.5], ["Zr", "1g", 0.5, 0, 0.5], ["S", "2m", 0.2457, 0, 0.7059], ["S", "2n", 0.2755, 0.5, 0.2992]]}}, "notes_on_the_results": {"notes": ["Through its 6 S, U shares edges with 2 U and 4 Zr. Through its 6 S, Zr shares edges with 4 U and 2 Zr. That count leaves out K."]}, "run_times": {"relaxation_and_ground_state": ["The learned potential PET-OMat, first guess at the structure, which DFT may not use (8 atoms): 9 s on 4 vCPUs (AMD EPYC).", "r²SCAN single point, 5 runs (8 atoms, spin-polarised): from 54 s (50 k-points) to 98 s (168 k-points, light settings) on 4 vCPUs (Intel Xeon), summing to 6.2 min.", "r²SCAN single point, 11 runs (spin-polarised): from 27 s (16 atoms, 96 k-points, light settings) to 2.0 min (16 atoms, 240 k-points) on 16 vCPUs (Intel Xeon), summing to 9.1 min.", "r²SCAN relaxation, 2 runs (spin-polarised): 2.3 min (16 atoms, 100 k-points, 4 steps) and 2.8 min (8 atoms, 200 k-points, 6 steps) on 16 vCPUs.", "r²SCAN single point (8 atoms, 168 k-points, light settings): 17 s on 4 vCPUs (Intel Xeon).", "r²SCAN single point with band energies (16 atoms, 240 k-points, bands at 178 k-points, spin-polarised): 3.4 min on 16 vCPUs (Intel Xeon).", "r²SCAN single point with density of states (16 atoms, 48 k-points, 384-point k-mesh for the density of states, spin-polarised): 43 s on 16 vCPUs (Intel Xeon).", "r²SCAN+SOC single point with density of states (16 atoms, 48 k-points, 384-point k-mesh for the density of states): 18 min on 16 vCPUs (Intel Xeon).", "Together these used 10 vCPU-hours."]}}